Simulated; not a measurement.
{"formula": "Mn3Ga2Al2", "space_group": "C2/m", "property": "a calculation that gave no result", "of": {"calculation": "magnetocrystalline anisotropy", "settings": {"functional": "r2SCAN", "self-consistent": false}}, "method": {"name": "magnetocrystalline anisotropy, for the crystal as relaxed in r²SCAN", "program": "dft"}, "notes": ["The remaining notes are on the crystal's structure and ground state.", "r²SCAN can give a metal moments that are too large, or that the real one lacks, and can choose the wrong order.", "r²SCAN's large moments on Mn made several metals' volumes over 5% too large in our tests."], "structure": {"cell": {"a": 8.371, "b": 3.798, "c": 6.344, "beta": 101.2}, "sites": [["Mn", "2a", 0, 0, 0], ["Mn", "4i", 0.4227, 0, 0.2854], ["Ga", "4i", 0.2897, 0, 0.8614], ["Al", "4i", 0.1366, 0, 0.4236]], "relaxed_in": "r²SCAN", "starting_structure": "a calculated one from the Alexandria database"}, "ground_state": {"method": "r²SCAN", "program": "dft", "energy_above_hull_meV_per_atom": 37, "magnetic_order": "antiferromagnetic"}, "notes_on_the_results": {"notes": ["The anisotropy is not settled, since the spins' response to spin–orbit coupling comes out unstable. An unstable response may be the method's fault, or the calculated collinear order may be no minimum."]}, "run_times": {"this_calculation": ["r²SCAN single point with force-theorem magnetic anisotropy, stopped by an error, 3 runs (14 atoms, 200 k-points, spin-polarised): 50 to 91 s each on 16 vCPUs (AMD EPYC), summing to 3.3 min."]}}